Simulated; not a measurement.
{"fragment": "C2", "formula": "C2", "face": "NiSi(111)", "about": "Part of a network of reactions for the thermal atomic layer deposition of NiSi on itself. The slab was cut from the crystal at rev-vdW-DF2's lattice (a = 5.156, b = 3.364, c = 5.600 Å), and is 8.2 Å thick, with its lowest 57% of atoms held and Ni and Si outermost. In rev-vdW-DF2 it had the lowest surface energy, by only 1 to 3%, of 39 endings of 9 low-index faces that aren't polar, each in its smallest cell, at chemical potentials midway between those of the film's equilibria with its two neighbouring solids. In rev-vdW-DF2's tests of this slab with Cl, CO and an adatom, a finer k-mesh than the energies' moved an energy of adsorption by up to 0.01 eV (0.8%), a wider cell (where the site was the same) by 0.009 eV (0.7%), and more held layers by 0.03 eV (2.3%), where the percentages are of those energies' mean size.", "method": "Plane-wave PAW DFT. rev-vdW-DF2 made the structures and vibrations, from starts that learned potentials proposed, and r²SCAN+rVV10, optB88-vdW and RPBE are single points on those structures. optB88-vdW is close kin to rev-vdW-DF2, so their agreement shows little, and RPBE has no dispersion, so it binds large fragments too weakly. A star marks what is adsorbed. Each fragment is alone in its cell on a clean face, where a film that grows is crowded and rough. Energies are electronic, with no zero-point energy unless they say so. The slab is Ni42Si48, with its lowest 51 atoms held, in a cell of 1.16 nm² by 22.5 Å, with a dipole correction. Its k-mesh is 2×2 shifted for structures and 3×3 shifted for energies, which are extrapolated from a Gaussian smearing of 0.2 eV. Each energy had a search for lower electronic states. rev-vdW-DF2's also tested for a magnet, and the other methods have spin only where it found one. Free molecules and solids were relaxed in rev-vdW-DF2 too, in cells and meshes of their own, and each method has one cutoff for them and the slab. Atoms count as bonded within 1.22 times the sum of their covalent radii plus 0.1 Å, and hollows of different stacking aren't told apart. Wavenumbers are with the slab held still, so by the reduced mass the stretch of a bond to one of its atoms is too low, by up to about half where that atom is much the lighter.", "search": "The learned potential PET-MAD relaxed 40 starts, which were made by docking it at random sites. It then tried 16 changes to the lowest. Another learned potential relaxed 48 more starts. DFT relaxed 5 of the proposed structures.", "known_errors": ["Against 9 binding energies of H, O and small molecules on Ru, Rh and Ir, derived from measurements, the mean absolute error was 0.33 eV (29% of the mean size) in rev-vdW-DF2, 0.49 (43%) in r²SCAN+rVV10, 0.33 (29%) in optB88-vdW and 0.29 (25%) in RPBE. In rev-vdW-DF2, all of them were too strong. RPBE's error is mostly that of NH₃ and two alkanes, which it binds too weakly or not at all. In rev-vdW-DF2, 7 differences between them of over 0.2 eV (0.61 on average) were 25% off, and 100% had the right sign. So rev-vdW-DF2 missed our pass mark (0.2 eV and 25%, with differences under 50% off and 85% right in sign). Trends between faces are barely tested. No measured case had a halogen, a precursor or a large ligand, or was on Mo or a compound.", "No measured case had B, Si, P, a bare cluster or a C–C scission, and the error in an energy of formation grows with each atom.", "A random 75 early fragments were searched again, about three times as hard and from another seed. In rev-vdW-DF2 that found a state over 0.1 eV lower (3% of a mean formation energy) in 6 of them, by at most 0.8 eV. The larger ones among them had had about 50 to 65 starts on PET-MAD, where later ones have 112."], "formation_energy_eV": {"reaction": "2 CH4(g) → C2* + 4 H2(g)", "rev-vdW-DF2": 3.58, "r²SCAN+rVV10": 3.79, "optB88-vdW": 3.57, "RPBE": 4.22, "range": "0.65 eV, 17% of their mean size (0.22 eV without RPBE)", "signs": "agree"}, "formation_energy_per_atom_eV": {"rev-vdW-DF2": 1.79, "r²SCAN+rVV10": 1.9, "optB88-vdW": 1.79, "RPBE": 2.11}, "in_rev-vdW-DF2": {"bonded": "C to 1 Ni and 2 Si (×2)", "bonds_to_the_slab_Å": {"C1–Si(s)": [1.87, 2.0], "C1–Ni(s)": [2.18], "C2–Si(s)": [1.86, 1.94], "C2–Ni(s)": [2.06]}, "own_bonds_Å": {"C1–C2": 1.42}, "bader_charge_e": -2.66, "bader_charges_e": {"C1": -1.28, "C2": -1.38}, "work_function_eV": {"clean": 4.92, "with_it": 4.92}, "d_band_centre_of_the_bonded_atoms_when_clean_eV": -2.19, "largest_move_of_a_slab_atom_Å": 0.5, "wavenumbers_cm-1": "359 433 511 626 742 1154", "poses_and_their_eV_above_it_on_the_structures_mesh": [["C to 1 Ni and 2 Si (×2)", 0.0], ["C to 1 Ni and 2 Si; C to 2 Si", 0.19], ["C to 2 Si; C to 1 Ni and 1 Si", 0.22], ["C to 1 Ni and 1 Si (×2)", 0.4], ["C to 2 Ni and 1 Si (×2)", 0.84]], "structure_Å": "C1 0.00 0.00 0.34; C2 -0.01 1.42 0.23; Ni(s) 0.76 0.75 -1.56; Si(s) -1.45 -1.28 -0.15; Si(s) 1.67 -0.80 0.08; Si(s) -1.57 2.01 -0.59; Si(s) 1.63 2.39 -0.12"}, "run_times": ["a search for a fragment's poses with the learned potential PET-MAD (92 atoms): 171 s on 16 vCPUs (AMD EPYC).", "relaxations with a learned potential, and not DFT (92 atoms): 5 s on one shared H100.", "rev-vdW-DF2 relaxation of a slab, 6 runs (90 to 92 atoms): 40 to 117 s each on 16 vCPUs (AMD EPYC).", "rev-vdW-DF2 single point on a slab, with a search for lower electronic states, 3 runs (90 to 92 atoms): 17 to 349 s each on 16 vCPUs (AMD EPYC).", "r²SCAN+rVV10 single point on a slab, with a search for lower electronic states, 2 runs (90 to 92 atoms): 106 to 150 s each on 16 vCPUs (AMD EPYC).", "optB88-vdW single point on a slab, with a search for lower electronic states, 2 runs (90 to 92 atoms): 37 to 78 s each on 16 vCPUs (AMD EPYC).", "RPBE single point on a slab, with a search for lower electronic states, 2 runs (90 to 92 atoms): 27 to 50 s each on 16 vCPUs (AMD EPYC, Intel Xeon).", "rev-vdW-DF2 force constants of an adsorbate by finite differences in the DFT code (92 atoms): 220 s on 16 vCPUs (AMD EPYC)."]}